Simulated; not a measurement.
{"material": "amorphous SiO₂/largely crystalline HfO₂ with an oxide layer of 75% Nb and 25% Sc", "family": "dipole layers between amorphous silica and largely crystalline hafnia", "design": {"dopant": "Sc", "codopant": "Nb", "share": 75}, "added_cations_1e14_per_cm2": {"Nb": 5.44, "Sc": 1.81}, "method": "Learned potentials made this structure. NEP89 quenched the two films, and PET-MAD relaxed them, and then, with every mass set to 25 u, melted the middle of the stack at 5000 K, held it at 3200 K for 4.5 ps, cooled it to 1400 K in 9 ps and then to 100 K, and relaxed it. r²SCAN at 500 eV (PAW, Γ point, dipole correction) then relaxed it for up to 12 steps, towards 0.12 eV/Å. Atoms tagged 0 stayed where the potentials put them, and those tagged 2 moved as one body. The undoped stacks' and crystalline oxides' values were calculated beforehand in the DFT code, with the same PAW files. A threshold shift is the vacuum step of a blank, which is the same stack with a layer of HfO₂, less this stack's.", "check_against_measurements": "This method missed its check: for six elements, differences between mean shifts were 0.32 V off, where 0.25 was allowed and predicting no change gives 0.44. That supports a large change's direction, and not its size. The other quantities are unchecked. No measured shift was compared for Nb. Measured with Sc alone, in other stacks: −0.05 V for a whole film of its oxide, with fixed charge taken out (Adachi et al., ECS Transactions 11(4), 157, 2007).", "limits": "There is no silicon channel, gate metal or fixed charge, and the layer was put at the interface by hand. The potentials have no explicit long-range electrostatics. PET-MAD's energies favour large dipoles more than r²SCAN's do, so it probably exaggerates differences between layers. The slab's free faces can set its gap. The melt's height is fixed by an assumed volume for each oxide, which the added thickness mostly repeats.", "note": "This is one small glass. Its step scatters from glass to glass by 0.6 to 1.2 V, depending on the layer, so only the mean of many is a prediction. A state's shares are as the DFT code divides it among the atoms, and another division would give other shares.", "zero_of_the_shifts": "The blank only adds HfO₂ to HfO₂, which should shift nothing, yet its vacuum step lies 0.26 ± 0.05 V from that of the stack with no layer, for an unknown cause. So the zero of these shifts is unsure by about that much, and those from the blank were mostly more negative than the measured ones. This layer's mean shift is negative from the blank and positive from the stack with no layer, so the calculation doesn't show which way it moves a threshold.", "threshold_shift_of_all_cells_V": {"mean": -0.205, "standard_error": 0.066, "cells": 126, "mean_from_the_stack_with_no_layer": 0.056}, "r2SCAN": {"vacuum_step_hafnia_less_silica_eV": -1.109, "slab_gap_eV": 2.823, "highest_filled_state_shares": {"O": 0.95, "Si": 0.0, "Hf": 0.05, "Nb": 0.0, "Sc": 0.0}, "lowest_empty_state_shares": {"O": 0.33, "Si": 0.0, "Hf": 0.06, "Nb": 0.61, "Sc": 0.0}, "threshold_shift_V": -0.594, "largest_force_left_eV_per_angstrom": 0.241, "dopants": {"Nb": {"effective_coordination_number": 4.7, "oxygen_bond_angstrom": 1.943, "share_of_its_oxygens_on_Si": 0.03, "share_of_its_oxygens_on_Hf": 0.79}, "Sc": {"effective_coordination_number": 4.87, "oxygen_bond_angstrom": 2.079, "share_of_its_oxygens_on_Si": 0.3, "share_of_its_oxygens_on_Hf": 0.6}}, "Si_O_Si_bridges": 45, "oxygens_on_one_Si": 6, "O_O_bonds": 0}, "structure_from_the_learned_potentials": {"cell_angstrom": [10.5, 10.5, 29.0], "elements": "O O O O O Si Si Si Si O Si Si O O O O O O O O Si Si O O Si Si O O O O Si O O Si Si O O Si O O Si Si Si Si O Si O O O O O O Si Si O O O Si O O O O O Si O O O O O Si O O Hf O Hf Hf Hf Hf O O O O O O O O O O O Hf O O O O O O O O O O O O O O Hf Hf Hf O O O O O Hf Hf Hf O O O O O Hf Hf Hf Hf Hf Hf O Hf O Hf Hf O O O O O Hf Hf O O Hf O O O O O Nb O O O Nb Nb O Nb O Nb O O Sc O O O O O O O Sc O Nb O", "tags": "01101001111001001110010101100011110000111111101110000111000000000011100122111121112121122122212112121221121221212121121212212222112211112122211211111111111111111111111111", "positions_angstrom": [[1.5, 6.109, 8.366], [2.569, 6.003, 13.112], [9.128, 9.163, 11.496], [9.453, 1.032, 5.039], [2.061, 7.98, 11.631], [4.208, 8.184, 6.044], [9.647, 2.476, 5.834], [1.418, 6.569, 12.119], [9.302, 7.576, 11.421], [3.708, 9.54, 10.346], [7.737, 4.166, 9.378], [3.072, 6.487, 8.233], [7.533, 4.379, 7.736], [1.093, 5.455, 10.983], [8.498, 3.562, 5.421], [2.8, 2.696, 7.358], [2.123, 1.278, 9.568], [0.791, 2.953, 10.801], [7.878, 6.951, 11.849], [9.347, 2.106, 7.397], [7.524, 4.675, 6.149], [10.441, 4.283, 10.898], [7.769, 8.031, 7.478], [2.78, 1.537, 12.071], [6.704, 9.218, 7.508], [0.392, 7.286, 8.677], [8.716, 2.947, 14.728], [3.265, 4.152, 5.274], [8.193, 6.123, 5.765], [9.105, 8.671, 5.238], [1.566, 1.577, 11.053], [8.236, 1.108, 11.758], [9.237, 0.44, 9.509], [6.857, 1.766, 11.22], [9.963, 10.041, 5.551], [0.976, 9.902, 5.031], [5.645, 8.907, 6.323], [2.952, 1.328, 8.223], [5.731, 0.627, 10.782], [4.168, 7.636, 14.349], [6.744, 5.782, 11.877], [2.686, 8.297, 10.183], [9.4, 0.19, 11.092], [4.159, 6.244, 13.493], [9.79, 7.173, 9.898], [2.338, 2.895, 5.802], [6.07, 10.455, 15.956], [3.518, 6.959, 9.723], [6.845, 5.148, 10.362], [3.351, 7.867, 7.398], [0.69, 3.065, 5.67], [9.98, 10.101, 7.173], [4.397, 5.188, 5.912], [4.98, 10.259, 9.63], [5.935, 9.163, 8.946], [7.127, 4.818, 13.161], [5.934, 4.643, 5.709], [2.359, 10.478, 5.646], [3.961, 5.355, 7.481], [3.424, 9.337, 5.224], [2.252, 0.192, 7.278], [2.692, 1.472, 5.052], [4.458, 0.77, 8.487], [8.807, 7.499, 6.371], [10.143, 7.243, 7.234], [4.354, 6.725, 5.297], [1.387, 8.509, 9.186], [9.338, 4.356, 9.68], [7.208, 2.692, 9.916], [9.003, 0.622, 7.954], [7.481, 0.161, 7.525], [5.234, 6.334, 12.231], [3.904, 5.027, 23.54], [5.054, 3.276, 23.965], [7.836, 8.449, 19.765], [9.192, 4.756, 14.104], [0.126, 7.07, 18.508], [0.355, 10.463, 18.122], [10.304, 3.286, 23.969], [1.458, 10.242, 20.181], [6.557, 3.046, 16.151], [1.538, 1.621, 18.223], [2.612, 3.284, 23.916], [9.749, 1.506, 19.394], [5.374, 5.027, 22.151], [9.766, 7.766, 16.648], [9.565, 4.536, 19.926], [5.373, 8.529, 22.148], [10.3, 10.285, 23.964], [5.458, 10.143, 17.909], [7.858, 10.283, 23.914], [7.9, 8.533, 21.957], [5.375, 1.53, 22.146], [4.407, 2.073, 14.514], [2.609, 10.281, 23.911], [6.487, 1.368, 18.275], [0.841, 5.157, 18.042], [2.653, 1.536, 21.956], [1.535, 8.561, 18.038], [2.651, 8.534, 21.952], [2.013, 2.763, 15.479], [5.051, 10.28, 23.961], [5.049, 6.778, 23.964], [5.863, 4.972, 18.491], [1.697, 4.616, 16.271], [1.239, 10.286, 22.438], [2.77, 1.472, 19.826], [7.902, 5.032, 21.959], [10.3, 6.782, 23.965], [8.213, 5.666, 15.697], [7.857, 6.786, 23.914], [4.251, 8.904, 16.737], [6.492, 3.28, 22.439], [7.781, 1.599, 19.815], [1.242, 3.286, 22.44], [6.946, 10.243, 20.237], [4.587, 4.934, 14.345], [7.904, 1.535, 21.958], [9.662, 8.965, 19.154], [7.861, 3.283, 23.916], [5.28, 3.092, 17.971], [3.902, 8.529, 23.537], [9.152, 8.532, 23.542], [7.568, 5.053, 19.727], [6.488, 6.779, 22.44], [9.155, 5.032, 23.543], [2.608, 6.784, 23.907], [3.907, 1.529, 23.54], [3.953, 10.168, 19.374], [5.873, 3.442, 14.297], [6.49, 10.281, 22.439], [0.123, 8.534, 22.152], [3.99, 7.18, 19.003], [6.794, 3.251, 20.364], [1.212, 7.099, 20.213], [4.242, 2.674, 19.565], [9.156, 1.535, 23.543], [2.682, 8.526, 19.815], [0.125, 1.538, 22.152], [2.653, 5.029, 21.954], [1.237, 6.783, 22.436], [6.783, 6.806, 20.369], [8.546, 6.594, 18.56], [0.123, 5.034, 22.15], [6.941, 8.714, 17.974], [6.042, 2.363, 12.502], [2.923, 1.208, 15.777], [3.38, 10.237, 14.548], [2.726, 6.481, 16.426], [5.704, 9.81, 13.246], [5.601, 9.051, 14.865], [8.574, 2.43, 16.568], [0.448, 5.168, 14.887], [4.42, 6.154, 17.504], [7.344, 8.245, 15.02], [0.021, 3.344, 18.946], [8.208, 3.269, 18.294], [5.84, 6.726, 16.564], [2.595, 8.558, 15.873], [10.301, 3.216, 16.91], [1.541, 10.374, 16.31], [9.186, 0.723, 16.938], [1.37, 3.112, 20.256], [4.13, 1.352, 17.187], [9.616, 4.312, 12.259], [10.381, 7.024, 12.571], [4.375, 0.844, 12.932], [3.762, 4.284, 17.156], [7.979, 7.276, 16.521], [0.412, 0.522, 11.523]]}, "structure_after_r2SCAN": {"cell_angstrom": [10.5, 10.5, 29.0], "elements": "O O O O O Si Si Si Si O Si Si O O O O O O O O Si Si O O Si Si O O O O Si O O Si Si O O Si O O Si Si Si Si O Si O O O O O O Si Si O O O Si O O O O O Si O O O O O Si O O Hf O Hf Hf Hf Hf O O O O O O O O O O O Hf O O O O O O O O O O O O O O Hf Hf Hf O O O O O Hf Hf Hf O O O O O Hf Hf Hf Hf Hf Hf O Hf O Hf Hf O O O O O Hf Hf O O Hf O O O O O Nb O O O Nb Nb O Nb O Nb O O Sc O O O O O O O Sc O Nb O", "tags": "01101001111001001110010101100011110000111111101110000111000000000011100122111121112121122122212112121221121221212121121212212222112211112122211211111111111111111111111111", "positions_angstrom": [[1.5, 6.109, 8.366], [2.58, 6.135, 13.186], [9.266, 9.298, 11.538], [9.453, 1.032, 5.039], [2.062, 8.013, 11.614], [4.208, 8.184, 6.044], [9.647, 2.476, 5.834], [1.391, 6.63, 12.151], [9.328, 7.713, 11.385], [3.757, 9.541, 10.37], [7.744, 4.27, 9.359], [3.072, 6.487, 8.233], [7.533, 4.379, 7.736], [1.117, 5.504, 11.028], [8.498, 3.562, 5.421], [2.8, 2.696, 7.358], [2.152, 1.173, 9.579], [0.844, 3.091, 10.347], [7.855, 7.147, 11.697], [9.347, 2.106, 7.397], [7.524, 4.675, 6.149], [10.474, 4.344, 10.786], [7.769, 8.031, 7.478], [2.728, 1.92, 11.998], [6.704, 9.218, 7.508], [0.421, 7.326, 8.658], [8.17, 2.872, 14.45], [3.265, 4.152, 5.274], [8.193, 6.123, 5.765], [9.105, 8.671, 5.238], [1.551, 1.774, 10.947], [8.197, 1.179, 11.756], [9.246, 0.477, 9.511], [6.852, 1.86, 11.172], [9.963, 10.041, 5.551], [0.976, 9.902, 5.031], [5.645, 8.907, 6.323], [2.952, 1.328, 8.223], [5.771, 0.726, 10.68], [4.241, 7.925, 14.1], [6.759, 5.952, 11.74], [2.716, 8.318, 10.172], [9.413, 0.331, 11.108], [4.225, 6.466, 13.389], [9.831, 7.291, 9.881], [2.338, 2.895, 5.802], [6.164, 10.804, 15.699], [3.525, 6.964, 9.72], [6.813, 5.283, 10.25], [3.351, 7.867, 7.398], [0.69, 3.065, 5.67], [9.98, 10.101, 7.173], [4.397, 5.188, 5.912], [5.004, 10.275, 9.627], [5.942, 9.158, 8.947], [7.196, 4.966, 12.975], [5.934, 4.643, 5.709], [2.359, 10.478, 5.646], [3.961, 5.355, 7.481], [3.424, 9.337, 5.224], [2.252, 0.192, 7.278], [2.692, 1.472, 5.052], [4.458, 0.77, 8.487], [8.807, 7.499, 6.371], [10.143, 7.243, 7.234], [4.354, 6.725, 5.297], [1.44, 8.535, 9.152], [9.322, 4.575, 9.646], [7.274, 2.798, 9.907], [9.003, 0.622, 7.954], [7.481, 0.161, 7.525], [5.242, 6.478, 12.094], [3.886, 5.176, 23.108], [5.036, 3.424, 23.533], [7.852, 8.603, 19.333], [9.161, 4.584, 13.971], [0.127, 7.041, 18.144], [0.274, 10.546, 17.736], [10.286, 3.434, 23.537], [1.432, 10.419, 19.733], [6.456, 3.384, 16.104], [1.586, 1.79, 17.647], [2.594, 3.432, 23.484], [9.817, 1.617, 18.928], [5.357, 5.176, 21.719], [9.893, 7.857, 16.287], [9.816, 5.098, 19.225], [5.356, 8.677, 21.716], [10.283, 10.433, 23.532], [5.536, 10.388, 17.664], [7.841, 10.432, 23.482], [7.883, 8.681, 21.525], [5.357, 1.679, 21.714], [4.419, 2.35, 14.452], [2.591, 10.429, 23.479], [6.689, 1.632, 17.856], [0.96, 5.171, 17.338], [2.635, 1.684, 21.524], [1.57, 8.614, 17.662], [2.634, 8.683, 21.52], [2.044, 3.012, 15.206], [5.033, 10.428, 23.529], [5.031, 6.926, 23.531], [5.942, 5.219, 18.232], [2.029, 4.987, 15.617], [1.222, 10.434, 22.006], [2.726, 1.643, 19.367], [7.884, 5.18, 21.527], [10.282, 6.93, 23.533], [8.277, 5.838, 15.325], [7.839, 6.934, 23.482], [4.383, 9.174, 16.469], [6.475, 3.428, 22.007], [7.903, 1.754, 19.468], [1.225, 3.434, 22.008], [6.914, 10.424, 19.777], [4.644, 5.174, 14.277], [7.886, 1.683, 21.526], [9.712, 9.018, 18.787], [7.843, 3.432, 23.484], [5.279, 3.346, 17.883], [3.884, 8.677, 23.105], [9.134, 8.681, 23.11], [7.689, 5.236, 19.353], [6.471, 6.928, 22.008], [9.137, 5.18, 23.111], [2.59, 6.933, 23.475], [3.889, 1.678, 23.108], [3.956, 10.348, 19.062], [5.936, 3.613, 14.193], [6.472, 10.429, 22.007], [0.106, 8.683, 21.72], [4.102, 7.414, 18.7], [6.8, 3.409, 19.92], [1.252, 7.189, 19.803], [4.184, 2.895, 19.421], [9.138, 1.683, 23.111], [2.679, 8.687, 19.394], [0.107, 1.687, 21.72], [2.635, 5.178, 21.522], [1.22, 6.932, 22.004], [6.844, 6.968, 19.967], [8.478, 6.817, 18.101], [0.105, 5.182, 21.718], [7.006, 8.97, 17.568], [5.998, 2.529, 12.381], [2.833, 1.458, 15.731], [3.375, 10.552, 14.449], [2.93, 6.772, 16.096], [5.662, 10.123, 13.054], [5.686, 9.351, 14.655], [8.285, 2.324, 16.328], [0.441, 5.216, 14.53], [4.572, 6.378, 17.225], [7.408, 8.514, 14.679], [0.014, 3.583, 18.318], [8.4, 3.442, 18.106], [5.99, 6.938, 16.266], [2.669, 8.816, 15.62], [9.975, 3.162, 16.363], [1.472, 10.489, 15.999], [9.071, 0.645, 16.618], [1.251, 3.23, 19.755], [4.16, 1.591, 17.072], [9.712, 4.114, 12.165], [10.353, 7.099, 12.539], [4.3, 1.162, 12.866], [3.852, 4.534, 16.95], [8.078, 7.469, 16.118], [0.371, 0.83, 11.557]]}, "run_times": ["melt and quench of 2 cells with the learned potential PET-MAD, 64 runs (170 atoms): 2,147 to 6,907 s each on 4 vCPUs (AMD EPYC, Intel Xeon).", "r²SCAN relaxation, 126 runs (170 atoms): 148 to 974 s each on 16 vCPUs (AMD EPYC, Intel Xeon).", "HSE06 single point, 4 runs (170 atoms): 543 to 800 s each on 16 vCPUs (AMD EPYC, Intel Xeon)."]}